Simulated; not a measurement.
{"formula": "CaBi6O4(PO4)4", "space_group": "P-1", "property": "Seebeck coefficient against doping and temperature", "of": {"carriers": "electrons"}, "method": {"name": "Boltzmann equation at a constant relaxation time, on r²SCAN's bands with spin–orbit coupling", "program": "The DFT code and BoltzTraP2 26.3.1", "known_error": "In our only tests with gaps over 1 eV in r²SCAN, on three oxides and TiCoSb, whose gaps reach 2.2 eV, it fell short of all 14 measured coefficients, typically by a third. Our checks add no k-points between the lines that a note describes, so a value can occasionally be off by several times what they show, above all where many bands cross near an edge, as in a supercell."}, "notes": ["Each mass is that of one parabolic band with as many electrons and the same conductivity or Seebeck coefficient.", "The values without an axis are for grains of all orientations side by side. In so low a symmetry the axes are the conductivity's principal ones, which are found anew at each doping and temperature.", "While one sign of carrier conducts, the coefficient depends on how the relaxation time changes with energy, and not on its length. The second set of values has scattering in proportion to the density of states, which in doped crystals missed measurements by more, nearly always falling short, and sometimes had the wrong sign.", "The highest power factor is sought among the dopings of 10¹⁷ to 10²¹ per cm³ that give the coefficient the carriers' own sign, and leave the Fermi level within 0.5 eV of the gap.", "Doping only moves the Fermi level in the static crystal's bands, which is crude at 10²¹ per cm³. Phonon drag and polarons are left out, and whether the crystal can be so doped or so heated isn't calculated.", "The remaining notes are on the crystal's structure and ground state.", "With spin–orbit coupling a gap in r²SCAN is usually too narrow, so it needn't be nearer the real one than the gap without."], "structure": {"cell": {"a": 6.913, "b": 7.587, "c": 9.232, "alpha": 107.04, "beta": 93.77, "gamma": 112.47}, "sites": [["Ca", "1a", 0, 0, 0], ["Bi", "2i", 0.1895, 0.6973, 0.6748], ["Bi", "2i", 0.3372, 0.1327, 0.5123], ["Bi", "2i", 0.4315, 0.788, 0.0823], ["P", "2i", 0.0513, 0.2665, 0.7621], ["P", "2i", 0.3391, 0.3893, 0.2522], ["O", "2i", 0.0542, 0.7967, 0.4095], ["O", "2i", 0.1104, 0.8298, 0.146], ["O", "2i", 0.1205, 0.2432, 0.2692], ["O", "2i", 0.1491, 0.5008, 0.834], ["O", "2i", 0.225, 0.1846, 0.7603], ["O", "2i", 0.3192, 0.9079, 0.9015], ["O", "2i", 0.3446, 0.3136, 0.0794], ["O", "2i", 0.3589, 0.6086, 0.3078], ["O", "2i", 0.4472, 0.9713, 0.6349], ["O", "2i", 0.4798, 0.6212, 0.6483]], "relaxed_in": "r²SCAN", "starting_structure": "a measured one from the Crystallography Open Database"}, "values": {"net_doping_per_cm3": [1e+18, 1e+19, 1e+20, 1e+21], "seebeck_coefficient_microvolt_per_K": {"300 K": [-664, -466, -270, -89], "600 K": [-725, -526, -328, -131], "900 K": [-751, -553, -354, -153]}, "seebeck_coefficient_with_scattering_by_density_of_states_microvolt_per_K": {"300 K": [-618, -420, -225, -64], "600 K": [-704, -506, -309, -127], "900 K": [-745, -547, -349, -156]}, "seebeck_coefficient_by_axis_microvolt_per_K": {"best conducting": {"300 K": [-665, -467, -271, -88], "600 K": [-721, -523, -324, -124], "900 K": [-743, -545, -346, -142]}, "second": {"300 K": [-657, -459, -264, -94], "600 K": [-734, -536, -338, -147], "900 K": [-768, -569, -371, -174]}, "third": {"300 K": [-665, -467, -270, -95], "600 K": [-748, -550, -353, -170], "900 K": [-792, -594, -396, -201]}}, "conductivity_over_relaxation_time_1e18_per_ohm_m_s": {"300 K": [0.01, 0.1, 1.0, 8.0], "600 K": [0.0074, 0.074, 0.73, 6.1], "900 K": [0.0058, 0.058, 0.57, 4.9]}, "conductivity_over_relaxation_time_by_axis_1e18_per_ohm_m_s": {"best conducting": {"300 K": [0.024, 0.24, 2.3, 19], "600 K": [0.017, 0.17, 1.7, 14], "900 K": [0.013, 0.13, 1.3, 11]}, "second": {"300 K": [0.0057, 0.057, 0.55, 4.2], "600 K": [0.0041, 0.041, 0.4, 3.5], "900 K": [0.0034, 0.034, 0.33, 3.0]}, "third": {"300 K": [0.0016, 0.016, 0.15, 1.2], "600 K": [0.0012, 0.012, 0.12, 1.1], "900 K": [0.0011, 0.011, 0.11, 1.0]}}, "fermi_level_above_the_conduction_band_bottom_eV": {"300 K": [-0.14, -0.08, -0.02, 0.07], "600 K": [-0.34, -0.22, -0.1, 0.04], "900 K": [-0.55, -0.37, -0.19, 0.01]}, "conductivity_mass_in_electron_masses": {"300 K": [2.7, 2.7, 2.8, 3.5], "600 K": [3.8, 3.8, 3.9, 4.6], "900 K": [4.9, 4.9, 5.0, 5.7]}, "seebeck_mass_in_electron_masses": {"300 K": [3.7, 3.7, 3.7, 3.1], "600 K": [3.0, 3.0, 3.0, 2.5], "900 K": [2.5, 2.5, 2.4, 2.1]}, "highest_power_factor_over_relaxation_time_1e10_W_per_m_K2_s": {"300 K": 9.4, "600 K": 12, "900 K": 12}, "doping_at_that_power_factor_per_cm3": {"300 K": 3e+20, "600 K": 5e+20, "900 K": 6e+20}, "seebeck_coefficient_at_that_power_factor_microvolt_per_K": {"300 K": -173, "600 K": -190, "900 K": -194}, "gap_of_these_bands_eV": 3.61}, "ground_state": {"method": "r²SCAN", "program": "dft", "energy_above_hull_meV_per_atom": 0, "magnetic_order": "none"}, "notes_on_the_results": {"notes": ["The bands have a gap of 3.61 eV, against a gap of 4.16 eV without spin–orbit coupling.", "Within 0.3 eV of their bottom, the conduction bands have minima at the zone-boundary point k = (0.5, −0.5, 0) (one valley) and at the zone-boundary point k = (0.5, 0, 0) (one valley, 0.14 eV higher). Here k is in the reciprocal axes of the conventional cell. Valleys with a barrier of under 15 meV between them count as one. Where two bands cross, the interpolation can make the crossing look like a valley.", "The sums count the calculated bands' states within 1.2 eV of the band edges, with BoltzTraP2's limit on the Fermi function's argument (fd._FD_XMAX) set to 60. For the second set, our script finds the mean squared velocity at each energy in bins of 0.005 meV, on up to eight randomly shifted k-meshes.", "BoltzTraP2 interpolated the bands from 1,604 k-points that symmetry leaves distinct, and misses further points near the edges by about 1 meV. The crystal's lattice planes lie up to 8.6 Å apart, so each k-point near a band edge was put on a line of 16 across the zone, at right angles to those planes. As a check, the sums were repeated with lines of half as many, and with a Fourier series that is smoother from one line to the next, each time with other random shifts. That changes the given tables of Seebeck coefficients and conductivities by 1% or less, with a coefficient's size taken as at least 86 μV/K and at most 500.", "The remaining notes are on the crystal's structure and ground state.", "Without spin–orbit coupling, a wide gap in r²SCAN of an oxide of Bi is typically within about 10% of the measured edge of absorption."]}, "run_times": {"this_property": ["r²SCAN+SOC single point with band energies, 3 runs (31 atoms, 24 k-points): from 61 s (bands at 51 k-points) to 2.4 min (bands at 137 k-points) on 16 vCPUs (AMD EPYC), summing to 5.6 min.", "r²SCAN+SOC single point with band energies, 8 runs (31 atoms, 24 k-points): from 2.8 min (bands at 166 k-points) to 19 min (bands at 165 k-points) on 16 vCPUs (Intel Xeon), summing to 57 min.", "BoltzTraP2, band interpolation and Boltzmann transport, 3 runs (31 atoms, 21 bands): from 17 s (804 irreducible k-points) to 26 s (1,604 irreducible k-points) on 4 vCPUs (AMD EPYC), summing to 67 s.", "BoltzTraP2, band interpolation and search for valleys (31 atoms, 21 bands, 286 irreducible k-points): 2 s on 4 vCPUs (Intel Xeon).", "Together these used 17 vCPU-hours."]}}